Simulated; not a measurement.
{"formula": "RbGdMo2O8", "space_group": "P-3m1", "property": "Bader charges", "method": {"name": "r²SCAN, with Bader's analysis of the density", "program": "our DFT code", "known_error": "In our tests on over 100 crystals, our DFT code's and VASP's mean charges of an element differed by 0.01 e in the median, and by about 0.3 e at most, in perchlorates, where our DFT code's match a calculation with all the electrons."}, "notes": ["Sites are numbered by element in the order of the structure's list, and are given only where an element's atoms differ by 0.05 e or more.", "A Bader charge is not an oxidation state: in a salt it's usually smaller, and in an alloy it also counts how the atoms share the space.", "Our own script averages the atoms' charges, and gives any maximum of the density on a bond between two like atoms of a non-metal or metalloid to those atoms.", "The remaining notes are on the crystal's structure and ground state.", "In a wide-gap oxide of Ti, V, Nb, Ta, Mo or W, the gap in r²SCAN is typically 0 to 15% below the measured edge of absorption, by our tests.", "r²SCAN can choose the wrong magnetic order, or give one to a crystal that really has none."], "caution": "The crystal's structure or ground state is in some doubt; see the notes after the results.", "structure": {"cell": {"a": 6.009, "c": 7.753}, "sites": [["Rb", "1a", 0, 0, 0], ["Gd", "1b", 0, 0, 0.5], ["Mo", "2d", "1/3", "2/3", 0.2418], ["O", "2d", "1/3", "2/3", 0.0198], ["O", "6i", 0.1714, 0.8286, 0.3163]], "relaxed_in": "r²SCAN", "starting_structure": "a calculated one from the Open Quantum Materials Database"}, "values": {"mean_charges_e": {"Rb": 0.9, "Gd": 2.28, "Mo": 2.73, "O": -1.08}, "charges_of_unlike_sites_e": {"O1": -0.95, "O2": -1.12}, "mean_basin_volumes_Å3": {"Rb": 26.8, "Gd": 15.1, "Mo": 11.6, "O": 20.1}}, "ground_state": {"method": "r²SCAN", "program": "our DFT code", "energy_above_hull_meV_per_atom": 38, "magnetic_order": "ferromagnetic", "kind_of_order_is_decided_in_this_method": false}, "notes_on_the_results": {"notes": ["The basins leave out 7% of the cell, where the density is under 0.001 electrons per bohr³.", "The remaining notes are on the crystal's structure and ground state.", "The crystal lies 38 meV per atom above another structure of this formula, one from the Materials Project in space group Pbcn.", "The magnetic order is undecided, since the lowest states are too close to rank with confidence.", "The gap depends on the order: in r²SCAN and on the same k-points, another state, with opposed spins and no net moment, has a gap that is 0.06 eV wider."]}, "run_times": {"this_property": ["Our DFT code, r²SCAN single point with Bader charges (12 atoms, 144 k-points, spin-polarised): 64 s on 4 vCPUs (Intel Xeon)."]}}